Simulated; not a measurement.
{"formula": "C22H34Al2N2", "space_group": "P-1", "property": "effective masses", "method": {"name": "r²SCAN+rVV10 without spin–orbit coupling or phonons, as the bare bands' conductivity masses, averaged over each edge's carriers at 300 K", "program": "The DFT code and BoltzTraP2 26.3.1"}, "notes": ["A carrier's mass is the harmonic mean over directions.", "The distance to the next band is the least at one k-point, among the states within 0.1 eV of the edge.", "A density-of-states mass gives the effective density of states at 300 K, and can lie under the conductivity mass where a band isn't parabolic.", "Values are capped at 50 mₑ. A heavier mass is only rough, and the interpolation's noise can make it far too light.", "Coordinates of k are in the reciprocal axes of the conventional cell.", "The remaining notes are on the crystal's structure and ground state.", "In a crystal of molecules, the gap in r²SCAN+rVV10 was typically 35 to 45% narrower than by G₀W₀ in our tests."], "values": {"electron_mass_mₑ": 5.5, "electron_masses_by_direction_mₑ": {"at 6° from [101]": 2.1, "at 9° from the normal to the ac plane": 17, "at 26° from a": "over 50"}, "electron_density_of_states_mass_mₑ": 8.8, "effective_density_of_conduction_states_at_300_K_per_cm3": 6.5e+20, "conduction_bottom_at": "zone-boundary point k = (0, 0, 0.5)", "distance_to_the_next_conduction_band_eV": 0.15, "hole_mass_mₑ": 17, "hole_masses_by_direction_mₑ": {"at 14° from [1−10]": 11, "at 24° from [110]": 18, "at 8° from the normal to the ab plane": 31}, "hole_density_of_states_mass_mₑ": 12, "effective_density_of_valence_states_at_300_K_per_cm3": 1e+21, "valence_top_at": "near k = (−0.29, 0.31, 0.37)", "distance_to_the_next_valence_band_eV": 0.0}, "structure": {"cell": {"a": 6.549, "b": 7.724, "c": 11.044, "alpha": 100.67, "beta": 92.29, "gamma": 89.64}, "sites": [["N", "2i", 0.1636, 0.0771, 0.1413], ["H", "2i", -0.0038, 0.4854, 0.1634], ["H", "2i", 0.0602, 0.8293, 0.0445], ["H", "2i", 0.0853, 0.8821, 0.2335], ["H", "2i", 0.2171, 0.5973, 0.2336], ["H", "2i", 0.1284, 0.3721, 0.329], ["H", "2i", 0.2139, 0.5201, 0.5429], ["H", "2i", 0.2162, 0.9486, 0.9613], ["H", "2i", 0.1662, 0.5764, 0.0735], ["H", "2i", 0.2323, 0.8693, 0.4332], ["H", "2i", 0.2471, 0.2217, 0.875], ["H", "2i", 0.3167, 0.3438, 0.7009], ["H", "2i", 0.3223, 1.0183, 0.6466], ["H", "2i", 0.2967, 0.6462, 0.8106], ["H", "2i", 0.366, 0.8542, 0.7833], ["H", "2i", 0.4782, 0.117, 0.9061], ["H", "2i", 0.4404, 0.6633, 0.6816], ["H", "2i", 0.4706, 0.3458, 0.9144], ["Al", "2i", 0.3291, 0.29, 0.1142], ["C", "2i", 0.0948, 0.9604, 0.0269], ["C", "2i", 0.1402, 0.0174, 0.2414], ["C", "2i", 0.1586, 0.5069, 0.1511], ["C", "2i", 0.1752, 0.2953, 0.3979], ["C", "2i", 0.1839, 0.1113, 0.3658], ["C", "2i", 0.2218, 0.3779, 0.518], ["C", "2i", 0.2316, 1.0121, 0.4572], ["C", "2i", 0.2778, 0.2787, 0.6073], ["C", "2i", 0.2811, 0.0957, 0.5769], ["C", "2i", 0.385, 0.2342, 0.9356], ["C", "2i", 0.4209, 0.719, 0.7788]], "relaxed_in": "r²SCAN+rVV10", "starting_structure": "a measured one from the Crystallography Open Database"}, "ground_state": {"method": "r²SCAN+rVV10", "program": "dft", "energy_above_hull_meV_per_atom": 208, "magnetic_order": "none"}, "notes_on_the_results": {"notes": ["Electrons, whose edge lies at the zone-boundary point k = (0, 0, 0.5): 2.11 mₑ at 6° from [101], 17.4 at 9° from the normal to the ac plane and 54 at 26° from a, with a harmonic mean of 5.45. Their density-of-states mass, with all bands and valleys, is 8.77 mₑ. At the edge's own wavevector, the next band lies 0.37 eV higher. Among the states within 0.1 eV of the edge, that vertical distance falls to about 0.15 eV.", "The remaining notes are on the crystal's structure and ground state.", "Its volume ends 6% smaller than in the measured structure from which it began. The calculation leaves out thermal and zero-point expansion."], "on_the_method": {"known_error": "We have no test on crystals of molecules or on bands as narrow as its electrons' and holes', whose masses depend strongly on the functional, and whose real carriers often hop as small polarons."}}, "run_times": {"this_property": ["r²SCAN+rVV10 single point with band energies, 6 runs (60 atoms, 18 k-points): from 8 s (bands at 1 k-point) to 60 s (bands at 320 k-points) on 16 vCPUs, summing to 2.7 min.", "BoltzTraP2, band interpolation and Boltzmann transport (60 atoms, 7 bands, 577 irreducible k-points): 5 s on 4 vCPUs (Intel Xeon).", "Together these used 44 vCPU-minutes."]}}